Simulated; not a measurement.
{"formula": "C14H16MgN2O12", "space_group": "P-1", "property": "electric field gradients and quadrupole couplings", "method": {"name": "r²SCAN+rVV10", "program": "dft", "known_error": "In our tests on 74 crystals, 83 quadrupole couplings of various elements lay typically 10% from the measured ones, and within 25% four times in five, though small ones can be far off."}, "notes": ["The gradients are for atoms at rest. Vzz is the tensor's principal value of largest size. A coupling is the size of eQVzz/h, for the isotope's tabulated quadrupole moment Q (Stone, IAEA, INDC(NDS)-0833, 2021). A site's number counts its element's sites in the structure's order.", "Our tests had no ²H, and no ¹⁴N in a molecule. Where water or a CH₃, NH₃ or NH₄ group turns, a measured coupling is an average, and can be far smaller.", "The remaining notes are on the crystal's structure and ground state.", "In a crystal of molecules, the gap in r²SCAN+rVV10 was typically 35 to 45% narrower than by G₀W₀ in our tests."], "caution": "Some of these results are doubtful; see the notes after them.", "values": {"sites": {"N": {"Vzz_1e21_V_per_m2": -2.8, "asymmetry": 0.06, "Vzz_axis": "at 60° to its shortest bond (to O)", "isotope": "14N", "quadrupole_coupling_size_MHz": 1.38, "highest_NQR_line_MHz": 1.06}, "H1": {"Vzz_1e21_V_per_m2": 3.57, "asymmetry": 0.14, "isotope": "2H", "quadrupole_coupling_size_MHz": 0.246, "highest_NQR_line_MHz": 0.193}, "H2": {"Vzz_1e21_V_per_m2": 2.92, "asymmetry": 0.05, "isotope": "2H", "quadrupole_coupling_size_MHz": 0.202, "highest_NQR_line_MHz": 0.154}, "H3": {"Vzz_1e21_V_per_m2": 2.82, "asymmetry": 0.05, "isotope": "2H", "quadrupole_coupling_size_MHz": 0.195, "highest_NQR_line_MHz": 0.149}, "H4": {"Vzz_1e21_V_per_m2": 3.92, "asymmetry": 0.11, "isotope": "2H", "quadrupole_coupling_size_MHz": 0.271, "highest_NQR_line_MHz": 0.211}, "H5": {"Vzz_1e21_V_per_m2": 2.88, "asymmetry": 0.05, "isotope": "2H", "quadrupole_coupling_size_MHz": 0.199, "highest_NQR_line_MHz": 0.152}, "H6": {"Vzz_1e21_V_per_m2": 3.09, "asymmetry": 0.17, "isotope": "2H", "quadrupole_coupling_size_MHz": 0.214, "highest_NQR_line_MHz": 0.169}, "H7": {"Vzz_1e21_V_per_m2": 3.02, "asymmetry": 0.15, "isotope": "2H", "quadrupole_coupling_size_MHz": 0.208, "highest_NQR_line_MHz": 0.164}, "H8": {"Vzz_1e21_V_per_m2": 2.84, "asymmetry": 0.07, "isotope": "2H", "quadrupole_coupling_size_MHz": 0.196, "highest_NQR_line_MHz": 0.151}, "Mg": {"Vzz_1e21_V_per_m2": 0.84, "asymmetry": 0.39, "isotope": "25Mg", "quadrupole_coupling_size_MHz": 4.04, "highest_NQR_line_MHz": 1.18}, "C1": {"Vzz_1e21_V_per_m2": 3.79, "asymmetry": 0.27}, "C2": {"Vzz_1e21_V_per_m2": 2.25, "asymmetry": 0.56}, "C3": {"Vzz_1e21_V_per_m2": -2.93, "asymmetry": 0.9}, "C4": {"Vzz_1e21_V_per_m2": 3.39, "asymmetry": 0.19}, "C5": {"Vzz_1e21_V_per_m2": 3.12, "asymmetry": 0.14}, "C6": {"Vzz_1e21_V_per_m2": 3.06, "asymmetry": 0.34}, "C7": {"Vzz_1e21_V_per_m2": 3.51, "asymmetry": 0.04}, "O1": {"Vzz_1e21_V_per_m2": -21.8, "asymmetry": 0.69, "isotope": "17O", "quadrupole_coupling_size_MHz": 13.5, "highest_NQR_line_MHz": 3.76}, "O2": {"Vzz_1e21_V_per_m2": -12.7, "asymmetry": 0.77, "isotope": "17O", "quadrupole_coupling_size_MHz": 7.83, "highest_NQR_line_MHz": 2.15}, "O3": {"Vzz_1e21_V_per_m2": -22.6, "asymmetry": 0.56, "isotope": "17O", "quadrupole_coupling_size_MHz": 14.0, "highest_NQR_line_MHz": 3.99}, "O4": {"Vzz_1e21_V_per_m2": -12.8, "asymmetry": 0.44, "isotope": "17O", "quadrupole_coupling_size_MHz": 7.95, "highest_NQR_line_MHz": 2.3}, "O5": {"Vzz_1e21_V_per_m2": -14.0, "asymmetry": 0.71, "isotope": "17O", "quadrupole_coupling_size_MHz": 8.66, "highest_NQR_line_MHz": 2.4}, "O6": {"Vzz_1e21_V_per_m2": -14.2, "asymmetry": 0.75, "isotope": "17O", "quadrupole_coupling_size_MHz": 8.77, "highest_NQR_line_MHz": 2.42}}}, "structure": {"cell": {"a": 5.193, "b": 7.516, "c": 11.33, "alpha": 82.26, "beta": 80.34, "gamma": 73.37}, "sites": [["N", "2i", 0.0543, 0.9678, 0.6422], ["H", "2i", 0.2187, 0.6212, 0.0684], ["H", "2i", 0.1871, 0.512, 0.4364], ["H", "2i", 0.2236, 0.3935, 0.8602], ["H", "2i", 0.284, 0.0763, 0.7853], ["H", "2i", 0.346, 0.7213, 0.271], ["H", "2i", 0.4362, 0.7052, 0.9862], ["H", "2i", 0.4946, 0.0092, 0.8772], ["H", "2i", 0.4687, 0.185, 0.4733], ["Mg", "1a", 0, 0, 0], ["C", "2i", 0.1195, 0.2633, 0.1457], ["C", "2i", 0.1271, 0.6654, 0.7666], ["C", "2i", 0.2231, 0.7802, 0.6725], ["C", "2i", 0.2871, 0.4839, 0.7852], ["C", "2i", 0.3776, 0.4613, 0.3797], ["C", "2i", 0.4681, 0.7217, 0.5998], ["C", "2i", 0.4682, 0.5797, 0.2876], ["O", "2i", 0.1555, 0.0993, 0.6359], ["O", "2i", 0.1744, 0.0925, 0.1256], ["O", "2i", 0.1744, 0.0154, 0.3789], ["O", "2i", 0.2533, 0.3732, 0.0961], ["O", "2i", 0.2523, 0.7391, 0.0319], ["O", "2i", 0.2991, 0.061, 0.8704]], "relaxed_in": "r²SCAN+rVV10", "starting_structure": "a measured one from the Crystallography Open Database"}, "ground_state": {"method": "r²SCAN+rVV10", "program": "dft", "energy_above_hull_meV_per_atom": 304, "magnetic_order": "none"}, "notes_on_the_results": {"notes": ["By Löwdin's projections, N's p orbital along the axis of Vzz holds 1.13 electrons, and the two across it 1.05 each on average. These counts move charge from anions to cations, so they compare only between sites with like neighbours, and to about 0.03 electron. In our tests an imbalance of under 0.2 electron followed the gradient poorly.", "Where the asymmetry is near 1, Vzz's sign and axis say little.", "The remaining notes are on the crystal's structure and ground state.", "Its volume ends 5% smaller than in the measured structure from which it began. The calculation leaves out thermal and zero-point expansion."]}, "run_times": {"this_property": ["r²SCAN+rVV10 single point with electric field gradients (45 atoms, 105 k-points): 14 s on 16 vCPUs (AMD EPYC).", "r²SCAN+rVV10 single point (45 atoms, 105 k-points): 34 s on 16 vCPUs (AMD EPYC).", "Together these used 13 vCPU-minutes."]}}